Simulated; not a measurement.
{"formula": "ScAu8", "space_group": "I4/mmm", "property": "orbital make-up of the electronic states", "method": {"name": "r²SCAN, with Löwdin's projections of the states", "program": "our DFT code", "known_error": "In our tests on 61 crystals, our DFT code and VASP agreed within 0.05 eV on a centre and 1 point on a share nine times in ten, but another choice of orbitals often changes a share by 10 to 60% of itself, and typically moves a centre by 0.1 eV, or by 0.3 for an early metal's d and 0.7 for a metal's p."}, "notes": ["Our DFT code projects the states on free atoms' orbitals, made orthogonal by Löwdin's method, and our own script averages over energy, so counts and shares are approximate.", "A shell's centre is the mean energy of the middle 80% of its filled states, over all its element's atoms, and its marks are the means around their 10% and 90% points. Its count includes its share of the bonds, so a formally empty shell has one too.", "Energies are from the Fermi level, and states are counted down to −12 eV, or −17 for Sc 3d. A shell may have gaps between its marks, so its centre is a mean and needn't be a level. Weight in a distant band can pull a mark far out, and the centre too.", "Densities of states are of both spins, and are converged to about 5%, except beside narrow peaks and in dips. Those at the Fermi level are averaged over about 0.1 eV, so beside a steep edge they take in its tail.", "The d shell of Sc is wide enough to take in part of the neighbours' states, so its weight in the filled states and at the Fermi level can be too high.", "These states are calculated without spin–orbit coupling, which would split Au 5d."], "caution": "Some of these results are doubtful; see the notes after them.", "values": {"filled_shells": {"Sc 3d": {"electrons_per_atom": 1.8, "centre_eV": -3.42, "lower_mark_eV": -6.6, "upper_mark_eV": -0.3}, "Au 5d": {"electrons_per_atom": 9.7, "centre_eV": -4.58, "lower_mark_eV": -6.5, "upper_mark_eV": -2.7}}, "states_at_the_fermi_level_per_eV_per_atom": 0.39, "mean_states_per_eV_per_atom_in_ranges_from_the_fermi_level": {"−1.5 to 0 eV": 0.3, "−0.3 to 0 eV": 0.39, "0 to 0.3 eV": 0.39, "0 to 1.5 eV": 0.5}, "shares_at_the_fermi_level_percent": {"Au 5d": 24, "Sc 3d": 23, "the rest": 53}, "states_at_the_fermi_level_per_eV_per_atom_of_its_element": {"Sc 3d": 0.8, "Au 5d": 0.11}}, "structure": {"cell": {"a": 8.755, "c": 4.177}, "sites": [["Sc", "2a", 0, 0, 0], ["Au", "8h", 0.3363, 0.3363, 0], ["Au", "8i", 0.3305, 0, 0]], "relaxed_in": "r²SCAN", "starting_structure": "a calculated one from the Alexandria database"}, "ground_state": {"method": "r²SCAN", "program": "our DFT code", "energy_above_hull_meV_per_atom": 50, "magnetic_order": "none"}, "notes_on_the_results": {"notes": ["Within 1.5 eV of the Fermi level the density of states, per eV and atom and averaged over about 0.1 eV, is highest (0.69) at +1.15 eV. Within 1.5 eV of the Fermi level it is lowest (0.19) at −0.90 eV.", "The rest of the states lies in shells that aren't named, such as most elements' outer s, or in no orbital, as between the atoms. At the Fermi level it is so large that the named shells are a poor description. Most metals' empty p shells aren't projected on, so their neighbours' counts and shares take in part of that weight."]}, "run_times": {"this_property": ["Our DFT code, r²SCAN single point with density of states (9 atoms, 10×10×10 k-mesh, 17×17×17 k-mesh for the density of states): 31 s on 16 vCPUs (AMD EPYC)."]}}